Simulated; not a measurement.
{"formula": "BaCdSn2F8", "space_group": "P2/m", "property": "effective masses", "method": {"name": "r²SCAN+rVV10 without spin–orbit coupling or phonons, as the bare bands' conductivity masses, averaged over each edge's carriers at 300 K", "program": "The DFT code and BoltzTraP2 26.3.1", "known_error": "In our tests against HSE06 with spin–orbit coupling, r²SCAN's mean masses were 8% off for the electrons of 12 semiconductors and 13% off for the holes of nine, which were mostly too light."}, "notes": ["The layers lie in the bc plane.", "A carrier's mass is the harmonic mean over directions.", "The distance to the next band is the least at one k-point, among the states within 0.1 eV of the edge.", "Values are capped at 50 mₑ. A heavier mass is only rough, and the interpolation's noise can make it far too light.", "Coordinates of k are in the reciprocal axes of the conventional cell.", "The remaining notes are on the crystal's structure and ground state.", "The gap of a halide in r²SCAN+rVV10 is typically 25 to 35% too narrow, by our tests."], "caution": "The crystal's structure or ground state is in some doubt; see the notes after the results.", "structure": {"cell": {"a": 6.123, "b": 4.236, "c": 7.585, "beta": 89.44}, "sites": [["Ba", "1a", 0, 0, 0], ["Cd", "1c", 0, 0, 0.5], ["Sn", "2n", 0.446, 0.5, 0.7267], ["F", "2m", 0.223, 0, 0.2873], ["F", "2m", 0.3109, 0, 0.7451], ["F", "2n", 0.1177, 0.5, 0.6372], ["F", "2n", 0.2766, 0.5, 0.9746]], "relaxed_in": "r²SCAN+rVV10", "starting_structure": "a calculated one from the Alexandria database"}, "values": {"electron_mass_mₑ": 0.84, "electron_masses_by_direction_mₑ": {"along c": 0.42, "along b": 1.3, "along a": 2.4}, "electron_mass_within_layers_mₑ": 0.64, "electron_density_of_states_mass_mₑ": 1.4, "effective_density_of_conduction_states_at_300_K_per_cm3": 4.4e+19, "conduction_bottom_at": "Γ", "distance_to_the_next_conduction_band_eV": 0.13, "hole_mass_mₑ": 2.7, "hole_masses_by_direction_mₑ": {"along b": 1.7, "along c": 1.9, "along a": "over 50"}, "hole_mass_within_layers_mₑ": 1.8, "hole_density_of_states_mass_mₑ": 4.7, "effective_density_of_valence_states_at_300_K_per_cm3": 2.5e+20, "valence_top_at": "zone-boundary point k = (0.5, 0.5, 0)", "distance_to_the_next_valence_band_eV": 1.1}, "ground_state": {"method": "r²SCAN+rVV10", "program": "dft", "energy_above_hull_meV_per_atom": 74, "magnetic_order": "none"}, "notes_on_the_results": {"notes": ["Holes, whose edge lies at the zone-boundary point k = (0.5, 0.5, 0): 1.72 mₑ along b, 1.86 along c and 310 along a, with a harmonic mean of 2.67. Within the layers the mass runs from 1.72 mₑ along b to 1.86 along c, with a harmonic mean of 1.78. Their density-of-states mass, with all bands and valleys, is 4.66 mₑ. At the edge's own wavevector, the next band lies 1.25 eV lower. Among the states within 0.1 eV of the edge, that vertical distance falls to about 1.10 eV.", "The remaining notes are on the crystal's structure and ground state.", "The crystal's relaxation moved far from the starting structure."]}, "run_times": {"this_property": ["r²SCAN+rVV10 single point with band energies, 5 runs (12 atoms, 48 k-points): from 5 s (bands at 320 k-points) to 10 s (bands at 291 k-points) on 16 vCPUs, summing to 38 s.", "BoltzTraP2, band interpolation and Boltzmann transport (12 atoms, 3 bands, 594 irreducible k-points): 5 s on 4 vCPUs (Intel Xeon).", "Together these used 10 vCPU-minutes."]}}